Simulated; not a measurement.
{"formula": "ScPdAu4", "space_group": "C2/m", "property": "plasma frequency and Fermi velocity", "method": {"name": "r²SCAN", "program": "The DFT code and BoltzTraP2 26.3.1", "known_error": "In our tests on 28 metals, its plasma frequencies missed the measured ones by 13% in the median and were mostly too high, most of all in the magnets Fe and FeSn, at 1.7 and 2.6 times the measured."}, "notes": ["BoltzTraP2 interpolated the bands from 1550 irreducible k-points. The sums over the Fermi surface are at 300 K, without spin–orbit coupling. The plasma frequency is Drude's, unscreened. All electrons are taken to have one mean free path λ, which isn't calculated. Correlations that make electrons heavier are left out."], "values": {"plasma_frequency_eV": 4.4, "rms_fermi_velocity_1e5_m_per_s": 5.53, "resistivity_times_mean_free_path_1e-16_ohm_m2": 15.4, "lowest_plasma_frequency_eV": 4.17, "highest_plasma_frequency_eV": 4.59, "resistivity_times_mean_free_path_along_best_axis_1e-16_ohm_m2": 14.1, "resistivity_times_mean_free_path_along_worst_axis_1e-16_ohm_m2": 17.1}, "structure": {"cell": {"a": 5.08, "b": 8.713, "c": 5.057, "beta": 112.38}, "sites": [["Sc", "2a", 0, 0, 0], ["Pd", "2d", 0, 0.5, 0.5], ["Au", "4g", 0, 0.3351, 0], ["Au", "4h", 0, 0.1652, 0.5]], "relaxed_in": "r²SCAN", "starting_structure": "a calculated one from the Alexandria database"}, "ground_state": {"method": "r²SCAN", "program": "dft", "energy_above_hull_meV_per_atom": 44, "magnetic_order": "none"}, "notes_on_the_results": {"notes": ["The plasma frequency is 4.59 eV at 14° from c, 4.42 along b and 4.17 at 14° from the normal to the bc plane, with a root mean square of 4.40. On their own k-mesh, these sums have 0.42 states per eV and atom at the Fermi level.", "The resistivity times λ is 14.1 × 10⁻¹⁶ Ω m² at 5° from [10−1], 15.2 along b and 17.1 at 5° from [101], with a harmonic mean of 15.4."]}, "run_times": {"this_property": ["r²SCAN single point with band energies, 5 runs (6 atoms, 8×8×8 k-mesh): from 10 s (bands at 205 k-points) to 26 s (bands at 1,550 k-points) on 16 vCPUs (AMD EPYC), summing to 69 s.", "BoltzTraP2, band interpolation and Boltzmann transport, 3 runs (6 atoms, 4 bands): from 6 s (205 irreducible k-points) to 13 s (1,550 irreducible k-points) on 4 vCPUs (AMD EPYC), summing to 25 s.", "Together these used 20 vCPU-minutes."]}}